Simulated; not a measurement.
{"formula": "TlAsS2", "space_group": "P2_1/c", "property": "the band gap in LAK, TASK, mTASK or HLE17, semilocal stand-ins for a hybrid", "method": {"name": "a meta-GGA made for gaps, starting from the crystal as relaxed in r²SCAN+rVV10", "program": "VASP 6.6.1", "settings": {"functional": "mTASK"}, "run_in": "mTASK", "in_general": "Each meta-GGA is self-consistent on the ground state's structure and magnetic order, without spin–orbit coupling. Against measured gaps, our mean signed errors for s–p semiconductors and for insulators over 4.5 eV were: TASK +0.1 and −0.5 eV, mTASK +0.4 and +0.5, LAK −0.2 and −2.4, HLE17 −0.3 and −1.7, and r²SCAN −0.6 and −2.5. All were low for oxides with empty d shells, and TASK averaged −0.7 in oxides and fluorides. VASP gives the levels, and our own scripts find the band edges. Any check in GPAW calls Libxc through a wrapper of our own for LAK and HLE17, and makes some of its PAW files afresh.", "caveats": ["With Tl, Pb or Bi, mTASK's gaps lay 1.0 eV over the measured ones on average in our six tests, partly for want of spin–orbit coupling."]}, "notes": ["With Tl, Pb or Bi, mTASK's gaps lay 1.0 eV over the measured ones on average in our six tests, partly for want of spin–orbit coupling."], "values": {"band_gap_in_mTASK_in_eV": 2.58, "excess_of_the_least_direct_gap_over_the_band_gap_in_mTASK_in_eV": 0.19}, "structure": {"cell": {"a": 6.097, "b": 11.36, "c": 12.3, "beta": 104.65}, "sites": [["Tl", "4e", 0.165, 0.1864, 0.0539], ["Tl", "4e", 0.2677, 0.5572, 0.8992], ["As", "4e", 0.2244, 0.6648, 0.1941], ["As", "4e", 0.4635, 0.0886, 0.8632], ["S", "4e", 0.1874, 0.5577, 0.6497], ["S", "4e", 0.2679, 0.0388, 0.681], ["S", "4e", 0.2788, 0.6851, 0.3754], ["S", "4e", 0.421, 0.2109, 0.3319]], "relaxed_in": "r²SCAN+rVV10", "starting_structure": "a measured one from the Crystallography Open Database"}, "notes_on_the_results": {"notes": ["Band gap in mTASK, by VASP, on the structure that r²SCAN+rVV10 gave: 2.58 eV, indirect, from a point near k = (0.46, 0, −0.5) to Γ. The least direct gap is 2.76 eV, at the zone-boundary point k = (0.5, 0, 0). Here k is in the reciprocal axes of the conventional cell.", "Band gap in r²SCAN+rVV10 itself, by our DFT code in the ground state: 1.74 eV, indirect, from a point near k = (0.42, 0.04, −0.42) to Γ."]}, "run_times": {"this_calculation": ["VASP, mTASK ground state and band-edge search (32 atoms, 12 k-points): 60 min on 16 vCPUs (AMD EPYC)."]}}